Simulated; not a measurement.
{"formula": "Ra2UO4", "space_group": "Pbam", "property": "orbital make-up of the electronic states", "method": {"name": "r²SCAN+U (U = 1 eV on uranium), with Löwdin's projections of the states", "program": "dft", "known_error": "We haven't tested it with a U on an f shell, and without a U another choice of orbitals often changes a share by 10 to 60% of itself, and typically moves a centre by 0.1 eV, or by 0.3 for an early metal's d and 0.7 for a metal's p."}, "notes": ["The DFT code projects the states on free atoms' orbitals, made orthogonal by Löwdin's method, and our own script averages over energy, so counts and shares are approximate.", "A shell's centre is the mean energy of the middle 80% of its filled states, over all its element's atoms, and its marks are the means around their 10% and 90% points. Its count includes its share of the bonds, so a formally empty shell has one too.", "What a shell has below the lowest energy that is counted, as in the 2s bands of N, O and F, is left out, so its count can be short.", "Energies are from the valence-band top, and states are counted down to −12 eV. A shell may have gaps between its marks, so its centre is a mean and needn't be a level. Weight in a distant band can pull a mark far out, and the centre too.", "The U lowers the filled states of the shell that it acts on and raises the empty ones, so these figures depend on its size.", "In reality the 5f states of U are much changed by spin–orbit coupling and by correlation, which are left out, so their figures are only a rough guide.", "The shares of the highest filled and the lowest empty state are means over any states that are degenerate with them. Those within 0.3 eV can differ, since a flatter band nearby can outweigh that state.", "The empty d shell of Ra is projected on for the shares, and not for the counts.", "The d shells of Ra and U are wide enough to take in part of the neighbours' states, so their weight in the filled states can be too high.", "The remaining notes are on the crystal's structure and ground state.", "Nearly all the compounds of Ra from which the hull is built are copies of like elements' compounds, so a missing competing phase is likelier than usual.", "The ground state's moments on uranium are the spins alone, without the orbital moments that spin–orbit coupling brings. The real moments on uranium, and their order, may be quite different, or they may vanish.", "In our tests on UO₂, CeO₂ and CeF₃, the gap in r²SCAN+U was about 1 to 3 eV too narrow (against the measured gaps in Chen and Kaltsoyannis, J. Phys. Chem. C 126, 11426, 2022; Lukens et al., Chemical Science, 2023; and Itoh et al., Journal of Luminescence, 2009).", "With spin–orbit coupling a gap in r²SCAN+U is usually too narrow, so it needn't be nearer the real one than the gap without.", "r²SCAN+U can choose the wrong magnetic order, or give one to a crystal that really has none."], "caution": "Some of these results are doubtful; see the notes after them.", "structure": {"cell": {"a": 6.663, "b": 11.097, "c": 3.754}, "sites": [["Ra", "4g", 0.0584, 0.3232, 0], ["U", "2b", 0, 0, 0.5], ["O", "4g", 0.2036, 0.048, 0], ["O", "4h", 0.1333, 0.8207, 0.5]], "relaxed_in": "r²SCAN+U (U = 1 eV on uranium)", "starting_structure": "a guess, made by putting other elements into another crystal's structure, with its cell estimated from like compounds, by learned potentials and a fit to DFT's volumes"}, "values": {"filled_shells": {"U 6d": {"electrons_per_atom": 1.5, "centre_eV": -4.52, "lower_mark_eV": -5.1, "upper_mark_eV": -3.5}, "U 5f": {"electrons_per_atom": 2.8, "centre_eV": -1.27, "lower_mark_eV": -3.8, "upper_mark_eV": -0.1}, "O 2p": {"electrons_per_atom": 5.0, "centre_eV": -3.86, "lower_mark_eV": -4.9, "upper_mark_eV": -3.0}}, "shares_within_0.3_eV_of_the_valence_band_top_percent": {"U 5f": 88, "O 2p": 8, "Ra 6d": 2, "U 6d": 1, "the rest": 2}, "shares_within_0.3_eV_of_the_conduction_band_bottom_percent": {"Ra 6d": 32, "U 6d": 9, "O 2p": 6, "U 5f": 3, "the rest": 49}, "shares_of_the_highest_filled_state_percent": {"U 5f": 89, "O 2p": 9, "the rest": 1}, "shares_of_the_lowest_empty_state_percent": {"Ra 6d": 29, "U 6d": 9, "O 2p": 5, "the rest": 57}}, "ground_state": {"method": "r²SCAN+U", "program": "dft", "energy_above_hull_meV_per_atom": 6, "magnetic_order": "antiferromagnetic", "kind_of_order_is_decided_in_this_method": false}, "notes_on_the_results": {"notes": ["The rest of the states lies in shells that aren't named, such as most elements' outer s, or in no orbital, as between the atoms. At the conduction-band bottom it is so large that the named shells are a poor description. Most metals' empty p shells aren't projected on, so their neighbours' counts and shares take in part of that weight.", "The remaining notes are on the crystal's structure and ground state.", "The magnetic order is undecided, since the lowest states are too close to rank with confidence.", "The gap depends on the order: in r²SCAN+U and on the same k-points, another state, with a net moment of 2.0 μB per formula unit, has a gap that is 0.06 eV narrower.", "The electrons with a U may settle in several states, and this is the lowest that a search found in this cell.", "The ground state's band edges weren't searched for again with spin–orbit coupling, so its gap with that may be too wide."]}, "run_times": {"this_property": ["r²SCAN+U single point with density of states, 2 runs (28 atoms, 72 k-points, 375-point k-mesh for the density of states, spin-polarised): 6.7 to 9.1 min each on 16 vCPUs (Intel Xeon).", "Of these, the runs added for the analysis of the shells (methods run: r²SCAN+U) used 1.8 vCPU-hours.", "Of these, the runs added for the analysis of the band edges (methods run: r²SCAN+U) used 2.4 vCPU-hours.", "A calculation may also rest on runs that weren't added for it."]}}